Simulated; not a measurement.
{"formula": "Ba6RhAu2", "space_group": "Pnnm", "property": "relaxed structure and formation energy", "method": {"name": "r²SCAN", "program": "dft", "known_error": "On alloys and other crystals with few anions or none in our tests, it missed measured formation enthalpies by 0.05 eV per atom and volumes by 1.5% on average. Its competing phases and elements may have used any of our builds. Put on one zero, their energies agreed within 0.13 meV per atom in nine of ten, but about one magnetic run in fifty ended in another state."}, "notes": ["A learned potential took the relaxation's first steps, and DFT finished it. No distortion of lower symmetry was looked for, except any that an order of spins or orbitals brings, so the crystal may be unstable against one.", "The values with spin–orbit coupling rest on a further run, with no atom moved. All the others leave it out.", "The hull is built from a list of measured and predicted phases of these elements, in the same method. Most of those were relaxed by a learned potential and then loosely by DFT, which in a few left the potential's cell as it was.", "In our tests the cohesive energies of 22 transition metals missed by 0.4 eV per atom on average, and a compound carries its elements' errors in proportion.", "The states at the Fermi level are averaged over about 0.1 eV.", "A label such as Ba1 counts that element's sites, in the structure's order.", "The formation energy is relative to bcc Ba, fcc Rh and fcc Au."], "structure": {"cell": {"a": 7.656, "b": 8.072, "c": 13.633}, "sites": [["Ba", "4g", 0.2205, 0.3168, 0], ["Ba", "8h", 0.2304, 0.8419, 0.1586], ["Rh", "2a", 0, 0, 0], ["Au", "4f", 0, 0.5, 0.1772]], "relaxed_in": "r²SCAN", "before_relaxation": {"source": "a calculated one from the Alexandria database", "space_group": "Pnnm", "cell": {"a": 7.635, "b": 8.142, "c": 13.785}, "sites": [["Ba", "4g", 0.2254, 0.3181, 0], ["Ba", "8h", 0.233, 0.8409, 0.1587], ["Rh", "2a", 0, 0, 0], ["Au", "4f", 0, 0.5, 0.1761]]}}, "values": {"formation_energy_eV_per_atom": -0.478, "energy_above_hull_meV_per_atom": 0, "cohesive_energy_eV_per_atom": 3.2, "band_gap_eV": 0.0, "states_at_fermi_level_per_eV_per_atom": 0.56, "unenhanced_sommerfeld_coefficient_mJ_per_K2_per_mol_of_atoms": 1.33, "density_g_per_cm3": 5.21, "volume_Å3_per_atom": 46.81, "magnetic_order": "none", "formation_energy_with_spin_orbit_eV_per_atom": -0.472, "band_gap_with_spin_orbit_eV": 0.0, "states_at_fermi_level_with_spin_orbit_per_eV_per_atom": 0.59, "dimensions_of_bonding": 3, "is_polar": false, "nearest_neighbours_Å": {"Ba–Rh": 3.06, "Ba–Au": 3.29}, "neighbours": {"Ba1": "1 Rh at 3.06 Å and 2 Au at 3.30 Å", "Ba2": "1 Rh at 3.07 Å and 2 Au at 3.29 and 3.30 Å", "Rh": "6 Ba (2 at 3.06 and 4 at 3.07 Å) [octahedron]", "Au": "6 Ba (2 at 3.29 and 4 at 3.30 Å) [octahedron, angles 81 to 95°]"}, "lowest_mixture_of_other_formulas": [{"formula": "Ba5RhAu2", "space_group": "Pbam", "share_of_atoms": 0.444, "formation_energy_eV_per_atom": -0.512, "structure_is_by_analogy": true}, {"formula": "Ba3Au2", "space_group": "R-3", "share_of_atoms": 0.278, "formation_energy_eV_per_atom": -0.657, "structure_is_from": "the Materials Project"}, {"formula": "Ba4Rh", "space_group": "P3_121", "share_of_atoms": 0.278, "formation_energy_eV_per_atom": -0.199, "structure_is_by_analogy": true}], "energy_above_that_mixture_meV_per_atom": -13}, "notes_on_the_results": {"notes": ["Another structure of this formula, one from OQMD in space group P2_1/c, lies 6 meV per atom above the crystal.", "No lower state came from starting with parallel spins."]}, "run_times": {"relaxation_and_ground_state": ["The learned potential PET-MAD, first guess at the structure, which DFT may not use (18 atoms): 15 s on 4 vCPUs (AMD EPYC).", "r²SCAN single point, 2 runs (18 atoms): 37 s (48 k-points, light settings) and 1.7 min (18 k-points, spin-polarised) on 4 vCPUs (Intel Xeon).", "r²SCAN single point, 2 runs (18 atoms, 48 k-points, spin-polarised, light settings): 21 to 66 s each on 16 vCPUs (Intel Xeon).", "r²SCAN relaxation, 2 runs (18 atoms): 35 s (120 k-points, 2 steps) and 36 s (48 k-points, 5 steps) on 16 vCPUs (Intel Xeon).", "r²SCAN single point with band energies (18 atoms, 75 k-points, bands at 80 k-points): 56 s on 16 vCPUs (Intel Xeon).", "r²SCAN single point with density of states (18 atoms, 24 k-points, 192-point k-mesh for the density of states): 33 s on 16 vCPUs (Intel Xeon).", "r²SCAN+SOC single point with density of states (18 atoms, 24 k-points, 192-point k-mesh for the density of states): 2.1 min on 16 vCPUs (Intel Xeon).", "Together these used 1.8 vCPU-hours."]}}